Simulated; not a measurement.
{"formula": "Ca2Ir2ZnAl3", "space_group": "Cm", "property": "electric field gradients and quadrupole couplings", "method": {"name": "r²SCAN", "program": "dft", "known_error": "These runs use's own PAW data, which differ from the ground state's."}, "notes": ["The gradients are for atoms at rest. Vzz is the tensor's principal value of largest size. A coupling is the size of eQVzz/h, for the isotope's tabulated quadrupole moment Q (Stone, IAEA, INDC(NDS)-0833, 2021). A site's number counts its element's sites in the structure's order.", "Spin–orbit coupling is left out, which can move the gradients at and beside Ir. In our tests it moved some heavy elements' by next to nothing, and Bi's in Bi₂Se₃ by over half."], "caution": "Some of these results are doubtful; see the notes after them.", "values": {"sites": {"Ca1": {"Vzz_1e21_V_per_m2": -4.48, "asymmetry": 0.62, "isotope": "43Ca", "quadrupole_coupling_size_MHz": 4.42, "highest_NQR_line_MHz": 0.908}, "Ca2": {"Vzz_1e21_V_per_m2": -3.98, "asymmetry": 0.84, "isotope": "43Ca", "quadrupole_coupling_size_MHz": 3.92, "highest_NQR_line_MHz": 0.777}, "Ir1": {"Vzz_1e21_V_per_m2": 11.2, "asymmetry": 0.45, "Vzz_axis": "along a", "isotope": "191Ir", "quadrupole_coupling_size_MHz": 221, "highest_NQR_line_MHz": 114}, "Ir2": {"Vzz_1e21_V_per_m2": 7.79, "asymmetry": 0.81, "Vzz_axis": "along a", "isotope": "191Ir", "quadrupole_coupling_size_MHz": 154, "highest_NQR_line_MHz": 84.9}, "Zn": {"Vzz_1e21_V_per_m2": 6.96, "asymmetry": 0.22, "isotope": "67Zn", "quadrupole_coupling_size_MHz": 20.5, "highest_NQR_line_MHz": 6.11}, "Al1": {"Vzz_1e21_V_per_m2": 3.43, "asymmetry": 0.01, "isotope": "27Al", "quadrupole_coupling_size_MHz": 12.1, "highest_NQR_line_MHz": 3.64}, "Al2": {"Vzz_1e21_V_per_m2": 3.53, "asymmetry": 0.22, "isotope": "27Al", "quadrupole_coupling_size_MHz": 12.5, "highest_NQR_line_MHz": 3.72}, "Al3": {"Vzz_1e21_V_per_m2": 3.69, "asymmetry": 0.26, "isotope": "27Al", "quadrupole_coupling_size_MHz": 13.1, "highest_NQR_line_MHz": 3.88}}}, "structure": {"cell": {"a": 10.654, "b": 4.138, "c": 7.226, "beta": 90.29}, "sites": [["Ca", "2a", 0, 0, 0], ["Ca", "2a", 0.111, 0, 0.4975], ["Ir", "2a", 0.2718, 0, -0.0005], ["Ir", "2a", 0.8341, 0, 0.5094], ["Zn", "2a", 0.3905, 0, 0.3099], ["Al", "2a", 0.3825, 0, 0.69], ["Al", "2a", 0.724, 0, 0.8124], ["Al", "2a", 0.7344, 0, 0.1932]], "relaxed_in": "r²SCAN", "starting_structure": "a calculated one from the Open Quantum Materials Database"}, "ground_state": {"method": "r²SCAN", "program": "dft", "energy_above_hull_meV_per_atom": 57, "magnetic_order": "none"}, "notes_on_the_results": {"notes": ["By Löwdin's projections in the DFT code, Ir1's d orbitals hold 8.34 electrons, and dxy + dx²−y² − (dxz + dyz)/2 − dz² is −0.09, with z along the axis of Vzz; Ir2's d orbitals hold 8.38 electrons, and dxy + dx²−y² − (dxz + dyz)/2 − dz² is −0.07, with z along the axis of Vzz. These counts move charge from anions to cations, so they compare only between sites with like neighbours, and to about 0.03 electron. A positive imbalance makes Vzz more positive, but uneven p orbitals, which aren't counted, often outweigh it.", "The gradient at Ir1 and Ir2 is less sure than the known error says.", "At Ca1, Ca2, Zn, Al1, Al2 and Al3, a coarser mesh of k-points may change the gradient by up to a quarter, or by 0.04 × 10²¹ V/m² where it is small.", "Where the asymmetry is near 1, Vzz's sign and axis say little."]}, "run_times": {"this_property": ["r²SCAN single point with electric field gradients (8 atoms, 2,520 k-points): 6.1 min on 4 vCPUs (Intel Xeon).", "r²SCAN single point with electric field gradients on a coarser k-mesh as a check (8 atoms, 1,296 k-points): 2.5 min on 4 vCPUs (Intel Xeon).", "r²SCAN single point (8 atoms, 540 k-points): 14 s on 16 vCPUs (AMD EPYC).", "Together these used 38 vCPU-minutes."]}}